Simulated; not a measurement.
{"guest": "Cu", "face": "CoSi₂(111)", "about": "Cu in place of Si, from the face inwards. That bears on whether it gathers at the face of a growing film of CoSi2, or is buried in it. The face was cut from the crystal with a = 5.35 Å, with Si outermost. ", "method": "Plane-wave PAW DFT in VASP 6.6.1, with its usual datasets at 450 eV. rev-vdW-DF2 made the structures, from the proposals of the learned potential PET-MAD. RPBE, BEEF-vdW and r²SCAN+rVV10 are single points on those, with all lengths scaled to each one's own lattice. The face is an ideal one, in a small cell with no other defect, and energies are electronic unless they say otherwise. The slab is Co16Si32, 10.7 Å thick with its lowest 12 atoms held, in a cell of 0.50 nm² by 24.3 Å. Its k-mesh is 3×3 for structures and 5×5 for energies, which are extrapolated from a Gaussian smearing of 0.2 eV, and have a dipole correction. The slab's runs have no spin, and each state was tested for a magnet from one start in rev-vdW-DF2. Against rev-vdW-DF2's, lengths are +0.7% in RPBE, +0.2% in BEEF-vdW, -0.7% in r²SCAN+rVV10. The guest is counted from solid Cu, and the atom that it replaces from solid Si, which needn't be in equilibrium with this compound.", "search": "One Si atom was replaced in each of 4 of its planes. At each site, PET-MAD relaxed 32 starts up to 1.5 Å off the site, and DFT the lowest one or two that stayed within 2.4 Å of it and left the other atoms on theirs. Any structure in which whole planes of the film had slid was set aside, even if lower, since these values are for the unfaulted film. The guest may be lower between the atoms, on top of the face, or where a neighbour has filled the site, none of which is sought here, and nor is any barrier.", "known_errors": ["Our check against measurements, mostly quoted ones, had only lone atoms in pure metals, with no halogen and only two on a lattice site. It added the interstitials' zero-point energies. For the deepest H's energy against the enthalpy of solution in the bulk, in 14 cases (H), rev-vdW-DF2 was off by a mean 0.11 eV (24% of their mean size), and by 21% in the changes between them, which met our mark. The first figure is 42% in RPBE, 52% in BEEF-vdW and 23% in r²SCAN+rVV10. For the face's state against the deepest, beside the enthalpy of segregation, in 15 cases (C, S, Si and H), rev-vdW-DF2 was off by a mean 0.29 eV (23% of their mean size), and by 56% in the changes between them, which missed our mark. The first figure is 25% in RPBE, 25% in BEEF-vdW and 30% in r²SCAN+rVV10. Those on a lattice site were off by 0.70 eV (50%) and 0.75 eV (79%), against measurements that we had marked beforehand as weak.", "In random samples, the differences between a case's states and tops moved by a mean 0.01 eV (1% of their mean size) and at most 0.10 eV, in 174 cases, with two more k-points each way in rev-vdW-DF2. Lone atoms' formation energies then moved by a mean 0.01 eV (1% of their mean size) and at most 0.14 eV, in 171 cases. The Bader charges' grid wasn't tested.", "Our DFT code, a second code with its own datasets, differed on the energies between states and tops by a mean 0.02 eV (1% of their mean size) and at most 0.14 eV, in 122 cases, and in r²SCAN+rVV10 by a mean 0.02 eV (1% of their mean size) and at most 0.15 eV, in 122 cases. It didn't repeat the formation energies.", "On lattice sites, a larger slab moved those differences in rev-vdW-DF2 by a mean 0.11 eV (13% of their mean size) and at most 0.53 eV, in 18 cases, and the formation energies by a mean 0.09 eV (5% of their mean size) and at most 0.59 eV, in 20 cases.", "Between the atoms, a larger slab moved those differences in rev-vdW-DF2 by a mean 0.08 eV (4% of their mean size) and at most 0.37 eV, in 9 cases, and the formation energies by a mean 0.05 eV (4% of their mean size) and at most 0.20 eV, in 9 cases.", "With three times the starts, on the same potential, 1 of 119 states and 1 of 15 tops were new or over 0.05 eV lower."], "sites": [{"site_under_the_outermost_atoms_Å": 0.0, "the_guest_lies": "in the site", "formation_energy_eV": {"rev-vdW-DF2": 1.41, "RPBE": 1.27, "BEEF-vdW": 1.24, "r²SCAN+rVV10": 1.61, "range": "0.37 eV, 27% of their mean size", "signs": "agree"}, "energy_over_that_at_6.1_Å_eV": {"rev-vdW-DF2": 0.18, "RPBE": 0.06, "BEEF-vdW": 0.0, "r²SCAN+rVV10": 0.13, "range": "0.18 eV, of values near zero", "signs": "too near zero to tell"}, "in_rev-vdW-DF2": {"move_off_the_site_Å": 0.04, "height_over_the_clean_face's_outermost_atoms_Å": 0.04, "nearest_neighbours_Å": {"Co": [2.35, 2.35, 2.35], "Si": [2.64, 2.64, 2.64]}, "bader_charge_e": 0.06, "largest_move_of_a_film_atom_Å": 0.07, "it_and_its_neighbours_Å": "Cu 0.00 0.00 0.04; Co 1.92 1.11 -0.75; Co -1.92 1.11 -0.75; Co 0.00 -2.21 -0.75; Si -1.89 -1.09 -1.44; Si 0.00 2.18 -1.44; Si 1.89 -1.09 -1.44"}}, {"site_under_the_outermost_atoms_Å": 1.5, "the_guest_lies": "beside or over the vacancy, rather than in it", "formation_energy_eV": {"rev-vdW-DF2": 1.17, "RPBE": 0.93, "BEEF-vdW": 1.01, "r²SCAN+rVV10": 1.2, "range": "0.27 eV, 25% of their mean size", "signs": "agree"}, "energy_over_that_at_6.1_Å_eV": {"rev-vdW-DF2": -0.06, "RPBE": -0.28, "BEEF-vdW": -0.23, "r²SCAN+rVV10": -0.28, "range": "0.22 eV, 104% of their mean size", "signs": "agree"}, "in_rev-vdW-DF2": {"move_off_the_site_Å": 1.85, "height_over_the_clean_face's_outermost_atoms_Å": 0.39, "nearest_neighbours_Å": {"Si": [2.32, 2.32, 2.32], "Co": [2.46, 2.46, 2.46]}, "bader_charge_e": -0.06, "largest_move_of_a_film_atom_Å": 0.22, "it_and_its_neighbours_Å": "Cu 0.00 0.00 0.39; Si 0.00 -2.26 -0.10; Si -1.96 1.13 -0.10; Si 1.96 1.13 -0.10; Co 0.00 2.19 -0.73; Co -1.90 -1.10 -0.73; Co 1.90 -1.10 -0.73"}}, {"site_under_the_outermost_atoms_Å": 4.5, "the_guest_lies": "in the site", "formation_energy_eV": {"rev-vdW-DF2": 1.22, "RPBE": 1.21, "BEEF-vdW": 1.24, "r²SCAN+rVV10": 1.47, "range": "0.26 eV, 20% of their mean size", "signs": "agree"}, "energy_over_that_at_6.1_Å_eV": {"rev-vdW-DF2": -0.01, "RPBE": 0.0, "BEEF-vdW": -0.01, "r²SCAN+rVV10": -0.01, "range": "0.01 eV, of values near zero", "signs": "too near zero to tell"}, "in_rev-vdW-DF2": {"move_off_the_site_Å": 0.02, "height_over_the_clean_face's_outermost_atoms_Å": -4.52, "nearest_neighbours_Å": {"Co": [2.35, 2.35, 2.35, 2.36], "Si": [2.66, 2.66, 2.66, 2.7, 2.7, 2.7]}, "bader_charge_e": 0.05, "largest_move_of_a_film_atom_Å": 0.04, "it_and_its_neighbours_Å": "Cu 0.00 0.00 -4.52; Co -1.92 -1.11 -3.76; Co 0.00 2.22 -3.76; Co 1.92 -1.11 -3.76; Co 0.00 0.00 -6.87; Si 0.00 -2.18 -2.99; Si 1.89 1.09 -2.99; Si -1.89 1.09 -2.99; Si 0.00 2.18 -6.10; Si -1.89 -1.09 -6.10; Si 1.89 -1.09 -6.10"}}, {"site_under_the_outermost_atoms_Å": 6.1, "the_guest_lies": "in the site", "formation_energy_eV": {"rev-vdW-DF2": 1.23, "RPBE": 1.21, "BEEF-vdW": 1.24, "r²SCAN+rVV10": 1.48, "range": "0.27 eV, 21% of their mean size", "signs": "agree"}, "in_rev-vdW-DF2": {"move_off_the_site_Å": 0.02, "height_over_the_clean_face's_outermost_atoms_Å": -6.12, "nearest_neighbours_Å": {"Co": [2.35, 2.35, 2.35, 2.36], "Si": [2.66, 2.66, 2.66, 2.7, 2.7, 2.7]}, "bader_charge_e": 0.05, "largest_move_of_a_film_atom_Å": 0.04, "it_and_its_neighbours_Å": "Cu 0.00 0.00 -6.12; Co 0.00 -2.22 -6.86; Co 1.93 1.11 -6.86; Co -1.93 1.11 -6.86; Co 0.00 0.00 -3.76; Si -1.89 -1.09 -7.64; Si 1.89 -1.09 -7.64; Si 0.00 2.18 -7.64; Si 1.89 1.09 -4.52; Si -1.89 1.09 -4.52; Si 0.00 -2.18 -4.52"}}], "run_times": ["rev-vdW-DF2 single points on a crystal at several volumes in VASP, 3 runs (1 to 3 atoms): 390 to 406 s each on 16 vCPUs (AMD EPYC).", "RPBE single points on a crystal at several volumes in VASP, 3 runs (1 to 3 atoms): 23 to 37 s each on 16 vCPUs (AMD EPYC).", "BEEF-vdW single points on a crystal at several volumes in VASP, 3 runs (1 to 3 atoms): 333 to 445 s each on 16 vCPUs (AMD EPYC).", "r²SCAN+rVV10 single points on a crystal at several volumes in VASP, 3 runs (1 to 3 atoms): 81 to 367 s each on 16 vCPUs (AMD EPYC).", "a search with the learned potential PET-MAD, 6 runs (48 atoms): 44 to 73 s each on 16 vCPUs (AMD EPYC).", "rev-vdW-DF2 relaxation of a slab in VASP, with the learned potential PET-MAD choosing the steps, 8 runs (48 atoms): 300 to 576 s each on 16 vCPUs (AMD EPYC).", "rev-vdW-DF2 single point on a slab in VASP, with Bader's charges by critic2, 5 runs (48 atoms): 393 to 617 s each on 16 vCPUs (AMD EPYC).", "RPBE, BEEF-vdW and r²SCAN+rVV10 single points on a slab in VASP, 5 runs (48 atoms): 1,527 to 2,797 s each on 16 vCPUs (AMD EPYC, Intel Xeon).", "rev-vdW-DF2 test for spin in VASP, 5 runs (48 atoms): 507 to 1,012 s each on 16 vCPUs (AMD EPYC, Intel Xeon)."]}